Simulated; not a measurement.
{"material": "amorphous Si₆₀C₄₀ at 2.644 g/cm³", "nominal_atomic_percent": {"C": 40.0, "Si": 60.0}, "how_its_cells_were_made": "Learned potentials (NEPs) cooled 6 melts of about 100 atoms (starting temperature 3400 to 3800 K) at 30 to 510 K/ps, at the stated density. Of several coolings of each, the amorphous one of lowest energy was annealed by the learned potential PET-MAD. The amorphous ones were 5 from the NEP fitted to PBEsol. VASP, in r²SCAN+rVV10 without spin, then relaxed each glass's atoms at 0 K. Springs hindered gas molecules from forming while it was hot. The density is an input. So fast a quench leaves far more dangling bonds than a real film has, and the composition may really crystallise or unmix.", "remarks": ["Some of these results are doubtful; see the notes after them."], "cell": "Number 2 of 5. One cell's values scatter about the glass's.", "atoms_in_the_cell": {"C": 40, "Si": 60}, "structure": {"method": "A learned potential's quench, last relaxed in r²SCAN+rVV10 by our DFT code.", "cubic_cell_side_angstrom": 11.079, "positions_angstrom": {"C": [[5.15, 7.27, 3.54], [1.73, 9.24, 8.13], [3.29, 8.6, 5.37], [8.75, 5.94, 6.95], [1.4, 3.25, 10.55], [5.8, 4.74, 7.5], [8.17, 7.12, 3.82], [0.44, 8.95, 11.03], [6.67, 10.27, 10.53], [4.86, 6.45, 0.21], [8.15, 2.75, 6.58], [4.3, 3.86, 10.0], [6.69, 10.14, 4.37], [2.68, 7.14, 2.58], [7.26, 4.82, 10.28], [3.73, 6.95, 7.96], [0.62, 6.55, 7.1], [7.95, 7.54, 0.54], [0.64, 9.76, 3.03], [2.47, 4.05, 7.74], [6.44, 4.63, 4.51], [1.97, 0.51, 0.77], [6.3, 2.0, 9.19], [4.92, 9.78, 7.65], [3.03, 1.06, 8.97], [7.48, 10.63, 7.44], [8.65, 9.76, 2.34], [9.5, 9.39, 5.36], [3.43, 5.18, 5.14], [8.43, 4.78, 2.02], [6.99, 7.59, 9.0], [3.56, 9.59, 4.12], [9.96, 6.38, 9.74], [9.74, 8.78, 8.5], [6.16, 7.4, 6.12], [0.06, 0.45, 9.36], [10.68, 7.03, 1.76], [1.95, 6.42, 9.96], [5.46, 9.08, 1.67], [3.6, 9.29, 10.36]], "Si": [[6.54, 3.72, 6.15], [3.15, 0.36, 4.27], [8.91, 2.17, 4.72], [2.15, 9.7, 0.47], [8.71, 7.78, 9.84], [9.35, 4.14, 7.49], [9.2, 9.95, 7.07], [1.29, 0.52, 2.63], [1.55, 4.64, 4.61], [9.17, 4.64, 9.92], [4.68, 4.57, 0.61], [4.44, 1.95, 9.89], [1.37, 0.99, 6.03], [3.91, 5.23, 7.1], [1.07, 3.82, 1.18], [5.31, 9.2, 3.5], [6.06, 10.67, 6.21], [0.31, 7.02, 10.87], [4.61, 8.15, 6.75], [1.91, 7.3, 8.19], [4.67, 1.75, 5.75], [7.92, 0.31, 3.27], [7.35, 0.94, 10.39], [9.62, 1.64, 9.58], [3.34, 10.2, 8.7], [3.49, 6.92, 4.31], [0.78, 4.63, 6.93], [4.95, 10.18, 0.32], [0.09, 9.17, 4.75], [6.01, 3.92, 9.17], [2.35, 8.98, 2.68], [8.18, 4.23, 3.81], [3.42, 3.3, 2.19], [8.8, 6.61, 2.03], [6.51, 9.5, 8.72], [7.71, 1.38, 7.93], [10.54, 9.02, 1.73], [1.14, 6.05, 2.35], [0.33, 6.76, 5.21], [6.95, 6.47, 7.43], [2.89, 2.15, 7.38], [3.67, 7.27, 9.99], [6.64, 6.6, 10.59], [2.47, 4.41, 9.6], [7.28, 9.19, 1.05], [10.08, 6.94, 7.94], [9.66, 3.63, 1.04], [4.57, 7.37, 1.81], [9.19, 6.04, 5.05], [8.25, 8.97, 4.11], [6.47, 6.59, 4.52], [7.92, 1.89, 1.34], [7.0, 4.08, 0.97], [1.8, 9.49, 6.26], [4.64, 3.96, 4.26], [0.32, 2.21, 4.21], [3.81, 1.15, 1.02], [10.61, 0.73, 7.56], [1.51, 1.41, 10.2], [0.18, 9.66, 9.28]]}}, "density": {"method": "It's an input.", "g_per_cm3": 2.64}, "pressure": {"method": "The static pressure at that density, in r²SCAN+rVV10 by our DFT code.", "known_error": "It was within 1.5 GPa of VASP's in 19 films. It depends on the quench, and isn't a prediction of a deposited film's stress.", "gpa": -9.5}, "thermal_conductivity": {"method": "Calculated by the harmonic theory of Allen and Feldman, in r²SCAN+rVV10 without spin, by our plane-wave PAW DFT code. That relaxed the cell's atoms again at its volume, to 0.003 eV/Å, and found its force constants by perturbation theory, at 500 eV and the k-point (¼, ¼, ¼). They were interpolated to 4×4×4 wavevectors. The long-ranged forces of the Born charges are left out in this cell, where the filled and empty levels at that k-point, which may be a defect's, lie within 0.5 eV, and the levels there are smeared by 0.05 eV. A mode's diffusivity sums its couplings to the others by the heat flux, and we gave that sum's delta function a Gaussian's standard deviation of 1.4 meV, which is four spacings of the lower half of the modes. The modes have Bose–Einstein statistics, and the structure is frozen at every temperature. Anharmonicity, the long free paths of sound waves, any electrons' heat and a film's interfaces are left out.", "known_error": "It failed its check, and can read far too low. For 17 films of silicon nitride, silicon and carbon at room temperature, it gave a median 0.7 of the measured value, and 0.4 to 1.0 for eight in ten. It told them apart no better than one constant does. Hydrogenated silicon came out at a third of the measured value, and a bulk diamond-like carbon at under a tenth. Three carbon films read 0.8 to 1.5 at room temperature, and 0.4 to 0.9 at 100 K.", "cautions": ["Some of these results are doubtful; see the notes after them."], "at_300_k_w_per_m_k": 1.06, "along_x_y_and_z_at_300_k_w_per_m_k": [1.13, 0.909, 1.14], "by_temperature_w_per_m_k": {"100 K": 0.493, "150 K": 0.735, "200 K": 0.891, "250 K": 0.991, "300 K": 1.06, "400 K": 1.14, "500 K": 1.18, "600 K": 1.2}, "notes_on_the_results": {"cautions": ["In this cell, halving or doubling the Gaussian changes the value at 300 K by 11%.", "In this cell, halving or doubling the Gaussian changes the value at 100 K by 23%."]}}, "notes_on_the_results": {"remarks": ["1 of the 6 melts ended with crystallites or stacked layers, and is left out."]}, "run_times": ["r²SCAN+rVV10 relaxation, perturbation theory and Allen–Feldman sums in our DFT code (100 atoms): 529 s on 16 vCPUs (AMD EPYC)."]}